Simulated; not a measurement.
{"film": "amorphous As₂Se₃", "guest": "Ti", "charge": "+1", "method": "Plane-wave PAW DFT in our DFT code, at Γ, in fixed periodic cells with one added atom of the guest. Many starts were proposed by a learned potential, and r²SCAN found every structure here, with a cutoff of 330 eV, coarse grids and a held total spin. Energies are single points at those structures, with a free spin and the program's search for lower electronic states, in r²SCAN, r²SCAN+rVV10 and PBEsol at 570 eV, and in HSE06 and DD-PBE0 at 510 eV. (The cutoffs are smooth, and the program's warnings quote their upper ends, 10% higher.) Another method may prefer another site, spin or path than r²SCAN's. DD-PBE0 is PBE0 with 1/ε∞ of exact exchange, here 0.13. A full shell with a wide gap was tested for a magnetic state only in r²SCAN. There is no spin–orbit coupling, and no thermal or zero-point term. A cell's highest filled and lowest empty Kohn–Sham levels are given where they lie at the guest, shifted for its images, which can put them outside the gap.", "cells": "The film is modelled by 6 periodic cells, with no surface, which were chosen from 10 for a low energy and a wide gap. First a learned NEP potential quenched them from the melt at a median rate of about 0.5 K/ps under 0.3 GPa, and the learned PET-MAD-S 1.6 annealed those. r²SCAN, in an earlier build of our DFT code, then aged each by keeping whichever of over 100 local disturbances lowered it, and r²SCAN+rVV10 relaxed it to zero stress. This record uses 2 of them.", "check_against_measurements": "r²SCAN's barriers of Ag⁺ and Au⁺ are 33% and 23% under tracers' 0.89 and 1.15 eV in bulk glass (Süptitz and Willert, phys. stat. sol. (a), 1975). In the method's main check, which it missed, singly charged ions' barriers in SiO₂ and As₂Se₃ were about a quarter too low.", "known_errors": "Cells' barriers scatter by a median 21% of their mean. A missed chain leaves a barrier too high, and a missed site too low. Searched twice as hard from another seed, 11 barriers under 2.8 eV moved by a mean of 7% (37% at worst). Higher ones are usually too high: 11 moved by a mean of 12% (39% at worst), mostly downwards. The RPA, at r²SCAN's structures, differed from 113 full shells' barriers by a mean of 4%, and VASP's r²SCAN from 14 barriers by 1%. In cells four times as large, 9 barriers at charge +1 moved by a mean of 1.4%, and 3 other saddles weren't found again. Real films have rarer and deeper traps, and other defects, than a few small cells do.", "film_alone": {"atoms_in_a_cell": {"As": 42, "Se": 63}, "density_g_per_cm3": 4.47, "r²SCAN_permittivity_at_Γ_as_a_median_of_three_cells": {"static": 10.57, "optical": 7.47}, "gap_at_Γ_eV": {"r²SCAN": 1.52, "r²SCAN+rVV10": 1.5, "PBEsol": 1.23, "HSE06": 2.0, "DD-PBE0": 2.0}, "flaws_summed_over_these_cells": {"As with 4 bonds": 1, "Se with 3 bonds": 2, "Se with 1 bonds": 1}}, "definitions": "A cell's barrier is the highest top on the lowest chain of hops found that takes the guest from its lowest site to a site at least 10 Å away, and counts from the lowest site. The search, in r²SCAN, pulled the guest from the low sites in many directions, ran elastic bands between some of them, converged the saddles that mattered, and relaxed to both sides of each. The other methods were run only at the first site and r²SCAN's one or two highest tops, so they can miss their own highest. It's that atom's own barrier, with no field and no other defect. The charge is the whole cell's, and the barrier has no correction for its images. The film's strain energy is that of its atoms as they stand, with the guest taken away, over the untouched film. Its lasting change compares the last site with the first, each emptied and relaxed. Two of the film's atoms count as bonded up to 0.33 Å over their covalent radii's sum, unless both are Si, Ge, B or P and they share two or more N, O or C neighbours. A bond is listed as broken or made only if their distance also changes by over 0.5 Å, and a metal's contacts with metals, Si or Ge aren't listed.", "mean_barrier_eV": {"r²SCAN": 2.05, "r²SCAN+rVV10": 2.04, "PBEsol": 1.99, "HSE06": 1.76, "DD-PBE0": 1.87}, "methods_spread_percent_of_r²SCAN's": 14, "methods_agree_on_the_cells'_order": false, "rates": {"about": "log₁₀ of the rate a second of such a move, from each method's mean barrier, with an assumed prefactor of 10¹³ a second, no field, and the film and the charge unchanged. An error of 0.2 eV is 1.5 powers of ten at 400 °C.", "100 °C": {"r²SCAN": -14.7, "r²SCAN+rVV10": -14.6, "PBEsol": -13.9, "HSE06": -10.8, "DD-PBE0": -12.3, "r²SCAN's_slowest_and_fastest_cells": [-17.1, -12.2]}, "400 °C": {"r²SCAN": -2.3, "r²SCAN+rVV10": -2.3, "PBEsol": -1.9, "HSE06": -0.2, "DD-PBE0": -1.0, "r²SCAN's_slowest_and_fastest_cells": [-3.7, -1.0]}}, "by_cell": {"cell 1": {"search": "265 pulls and 9 bands met 244 sites and 27 converged saddles, in 18,078 force calls, of which the last 4,355 gained little or nothing. It had gone on from a lower site that was found after it first ended.", "barrier_eV": {"r²SCAN": 1.87, "r²SCAN+rVV10": 1.85, "PBEsol": 2.13, "HSE06": 1.61, "DD-PBE0": 1.74}, "r²SCAN": {"lowest_site": {"film's_bonds_changed": {"broken": {"As–Se": 5, "Se–Se": 1}, "made": {"As–As": 1, "As–Se": 2}}, "neighbours_Å": "Se 2.41, Se 2.42, Se 2.44, Se 2.46, Se 2.88", "guest's_Bader_charge_e": 1.67, "cell's_moment_μB": 1.0, "guest's_Hirshfeld_moment_μB": 0.01, "film's_strain_energy_eV": 3.54, "atoms_within_3.6_Å_of_the_guest_xyz": "Se 1.90 1.36 0.57; Se 0.65 -2.33 -0.16; Se -2.23 0.82 0.57; Se -0.01 0.60 -2.38; Se 0.22 0.20 2.86; As 1.57 2.24 -1.65; As -1.60 -3.14 -0.29; As -2.84 1.44 -1.62"}, "highest_top": {"distance_from_the_lowest_site_Å": 11.4, "film's_bonds_changed_since_then": {"broken": {"As–Se": 9}, "made": {"As–Se": 8, "Se–Se": 1}}, "neighbours_Å": "Se 2.39, Se 2.46, Se 2.71, Se 2.82, As 3.23", "guest's_Bader_charge_e": 1.52, "cell's_moment_μB": 1.0, "guest's_Hirshfeld_moment_μB": 0.97, "highest_filled_level": {"over_the_film's_valence_edge_eV": -0.1, "share_on_the_guest": 0.51}, "lowest_empty_level": {"over_the_film's_valence_edge_eV": 0.59, "share_on_the_guest": 0.5}, "film's_strain_energy_eV": 2.34, "atoms_within_3.6_Å_of_the_guest_xyz": "Se 1.02 -0.10 -2.16; Se -0.03 -2.42 0.42; Se -2.00 1.51 -1.04; Se 0.80 -0.11 2.70; As 1.35 -2.40 -1.58; As 3.09 0.86 0.32"}, "hops": [{"top_eV": 1.13, "top_is": "the highest point of a pull or a band, as no saddle converged", "neighbours_at_the_top_Å": "Se 2.41, Se 2.43, Se 2.43, Se 2.45, As 2.91, As 2.97", "next_site_eV": 0.81, "neighbours_there_Å": "Se 2.42, Se 2.47, Se 2.50, Se 2.51, Se 2.79, As 2.88, As 2.98", "guest_moves_Å": 2.1, "film's_largest_move_Å": 1.6, "lesser_sites_passed": 1}, {"top_eV": 1.71, "neighbours_at_the_top_Å": "Se 2.38, Se 2.40, Se 2.45, Se 2.50, As 2.69, As 3.00, Se 3.34", "next_site_eV": 0.55, "neighbours_there_Å": "Se 2.40, Se 2.46, Se 2.62, Se 2.68, As 2.77, As 2.87", "guest_moves_Å": 4.7, "film's_largest_move_Å": 2.8, "lesser_sites_passed": 4}, {"top_eV": 0.78, "neighbours_at_the_top_Å": "Se 2.41, Se 2.47, Se 2.59, Se 2.81, As 2.89, Se 3.17", "next_site_eV": 0.49, "neighbours_there_Å": "Se 2.50, Se 2.69, Se 2.71, Se 2.71, As 2.72, Se 2.82, Se 2.98", "guest_moves_Å": 2.2, "film's_largest_move_Å": 1.0, "lesser_sites_passed": 2}, {"top_eV": 1.32, "neighbours_at_the_top_Å": "As 2.48, Se 2.62, Se 2.64, Se 2.70, Se 2.75, Se 2.84, Se 2.88, As 3.25", "next_site_eV": 1.01, "neighbours_there_Å": "Se 2.47, As 2.55, Se 2.57, Se 2.64, Se 2.68, Se 2.97, As 3.06", "guest_moves_Å": 1.8, "film's_largest_move_Å": 1.0, "lesser_sites_passed": 1}, {"top_eV": 1.87, "neighbours_at_the_top_Å": "Se 2.39, Se 2.46, Se 2.71, Se 2.82, As 3.23", "next_site_eV": 1.18, "neighbours_there_Å": "Se 2.38, Se 2.51, Se 2.57, Se 2.63, As 2.87, As 3.06", "guest_moves_Å": 3.2, "film's_largest_move_Å": 1.9, "lesser_sites_passed": 2}], "film's_bonds_changed_at_the_end": {"broken": {"As–Se": 10}, "made": {"As–Se": 8, "Se–Se": 1}}, "lasting_change_in_the_film_eV": -1.16}}, "cell 2": {"search": "13 paths that a learned potential proposed, 476 pulls (177 of them drawing together atoms of the film that had lost a bond) and 23 bands met 426 sites and 63 converged saddles, in 33,584 force calls, of which the last 8,520 gained little or nothing. It had gone on from a lower site that was found after it first ended.", "barrier_eV": {"r²SCAN": 2.23, "r²SCAN+rVV10": 2.22, "PBEsol": 1.86, "HSE06": 1.91, "DD-PBE0": 2.01}, "r²SCAN": {"lowest_site": {"film's_bonds_changed": {"broken": {"As–Se": 14, "Se–Se": 1}, "made": {"As–Se": 13, "As–As": 1}}, "neighbours_Å": "Se 2.38, Se 2.45, Se 2.50, Se 2.56, Se 2.59", "guest's_Bader_charge_e": 1.68, "cell's_moment_μB": 1.0, "film's_strain_energy_eV": 3.34, "atoms_within_3.6_Å_of_the_guest_xyz": "Se -1.90 -0.78 1.20; Se 1.74 -1.05 1.37; Se 0.68 2.31 0.67; Se -0.97 1.35 -1.94; Se 0.66 -1.75 -1.79; As -0.15 -1.84 2.59; As -3.15 0.62 -1.34"}, "highest_top": {"distance_from_the_lowest_site_Å": 4.3, "film's_bonds_changed_since_then": {"broken": {"As–Se": 12, "As–As": 1}, "made": {"As–Se": 13}}, "neighbours_Å": "Se 2.44, Se 2.57, Se 2.58, As 2.64, Se 2.77, Se 2.81", "guest's_Bader_charge_e": 1.55, "cell's_moment_μB": 1.0, "guest's_Hirshfeld_moment_μB": 0.81, "highest_filled_level": {"over_the_film's_valence_edge_eV": 0.01, "share_on_the_guest": 0.53}, "film's_strain_energy_eV": 3.18, "atoms_within_3.6_Å_of_the_guest_xyz": "Se 1.40 -0.93 -1.76; Se 1.02 0.44 2.32; Se -1.03 -2.25 0.72; As -2.05 0.56 -1.56; Se 1.27 2.43 -0.40; Se -1.98 1.96 0.39; As 0.55 -3.03 -1.01; As 3.34 1.34 -0.02"}, "hops": [{"top_eV": 2.14, "top_is": "the highest point of a pull or a band, as no saddle converged", "neighbours_at_the_top_Å": "Se 2.39, Se 2.39, Se 2.46, Se 2.62, As 2.92, Se 3.27", "next_site_eV": 1.02, "neighbours_there_Å": "Se 2.37, Se 2.45, Se 2.47, Se 2.55, Se 2.67", "guest_moves_Å": 3.9, "film's_largest_move_Å": 2.9, "lesser_sites_passed": 2}, {"top_eV": 1.94, "neighbours_at_the_top_Å": "Se 2.34, Se 2.43, Se 2.47, As 2.56, Se 3.18, Se 3.20", "next_site_eV": 1.24, "neighbours_there_Å": "Se 2.46, Se 2.53, Se 2.55, Se 2.68, Se 2.73, As 2.74, As 2.81", "guest_moves_Å": 1.2, "film's_largest_move_Å": 2.1, "lesser_sites_passed": 7}, {"top_eV": 2.14, "top_is": "the highest point of a pull or a band, as no saddle converged", "neighbours_at_the_top_Å": "Se 2.50, Se 2.56, Se 2.59, As 2.61, Se 2.65, As 2.71, Se 2.79", "next_site_eV": 1.59, "neighbours_there_Å": "Se 2.50, Se 2.56, As 2.60, Se 2.63, Se 2.67, Se 2.73, Se 2.78", "guest_moves_Å": 0.6, "film's_largest_move_Å": 2.4, "lesser_sites_passed": 2}, {"top_eV": 2.23, "neighbours_at_the_top_Å": "Se 2.44, Se 2.57, Se 2.58, As 2.64, Se 2.77, Se 2.81", "next_site_eV": 1.2, "neighbours_there_Å": "Se 2.47, Se 2.50, Se 2.51, Se 2.67, Se 2.73, As 3.10", "guest_moves_Å": 3.5, "film's_largest_move_Å": 2.0, "lesser_sites_passed": 8}, {"top_eV": 2.07, "top_is": "the highest point of a pull or a band, as no saddle converged", "neighbours_at_the_top_Å": "Se 2.49, Se 2.49, Se 2.50, Se 2.56, Se 2.75, As 2.75", "next_site_eV": 1.06, "neighbours_there_Å": "Se 2.43, Se 2.48, Se 2.48, Se 2.58, As 2.72, Se 2.85", "guest_moves_Å": 2.3, "film's_largest_move_Å": 1.4, "lesser_sites_passed": 1}, {"top_eV": 1.82, "neighbours_at_the_top_Å": "Se 2.45, Se 2.51, Se 2.61, Se 2.75, Se 2.78, As 3.00, Se 3.00", "next_site_eV": 0.59, "neighbours_there_Å": "Se 2.41, Se 2.54, Se 2.58, Se 2.70, Se 2.73, Se 2.86", "guest_moves_Å": 2.5, "film's_largest_move_Å": 1.6, "lesser_sites_passed": 3}], "film's_bonds_changed_at_the_end": {"broken": {"As–Se": 12, "As–As": 1}, "made": {"As–Se": 14}}, "lasting_change_in_the_film_eV": -0.19}}}, "doubts": ["Some of these results are doubtful; see the notes after them."], "notes_on_the_results": {"doubts": ["At the lowest site in cell 1, in r²SCAN, r²SCAN+rVV10, PBEsol, HSE06 and DD-PBE0, a hole lies in the film, or in a new bond between its anions.", "At the lowest site in cell 1, the program questions the state or energy in HSE06 and DD-PBE0 (gap_may_close).", "At the lowest site in cell 1, the program questions the state or energy in r²SCAN, r²SCAN+rVV10, PBEsol, HSE06 and DD-PBE0 (unconfirmed_state).", "At the lowest site in cell 1, the guest binds to or undoes a flaw of the cell's own (As with 4 bonds, Se with 3 bonds), which may hold some of the charge, and may be rarer in a real film.", "At the lowest site in cell 2, in r²SCAN, r²SCAN+rVV10, PBEsol, HSE06 and DD-PBE0, a hole lies in the film, or in a new bond between its anions.", "At the lowest site in cell 2, the guest binds to or undoes a flaw of the cell's own (Se with 1 bonds, Se with 3 bonds), which may hold some of the charge, and may be rarer in a real film.", "In cell 2 the guest leaves the film damaged, so a lower way probably exists, which may be a collective one."]}, "run_times": ["further relaxations at one charge, in r²SCAN at the searches' cutoff, in our DFT code, 2 runs (106 atoms): 252 to 266 s each on one H100.", "a stretch of the search for hops, in r²SCAN at the searches' cutoff, in our DFT code, 7 runs (106 atoms): 760 to 2,621 s each on one H100.", "relaxations of the film with the guest taken out, in r²SCAN at the searches' cutoff, in our DFT code, 4 runs (105 atoms): 256 to 828 s each on 4 vCPUs (AMD EPYC, AMD EPYC 9755).", "single points in r²SCAN, with the search for lower states, in our DFT code, 10 runs (105 to 106 atoms): 353 to 6,846 s each on 8 vCPUs (AMD EPYC 9755).", "bands that could complete a lower chain, in r²SCAN at the searches' cutoff, in our DFT code, 2 runs (106 atoms): 109 to 117 s each on one H100.", "single points in r²SCAN, then r²SCAN+rVV10, then PBEsol, with the search for lower states, in our DFT code, 6 runs (106 atoms): 826 to 2,164 s each on 8 vCPUs (AMD EPYC 9755).", "single points in HSE06, then DD-PBE0, with the search for lower states, in our DFT code, 6 runs (106 atoms): 57 to 103 s each on one H100.", "searches for saddles and their ends with a learned potential, and not DFT, 4 runs (106 atoms): 406 to 718 s each on one shared H100.", "saddles from proposed paths, in r²SCAN at the searches' cutoff, in our DFT code, 2 runs (106 atoms): 168 to 675 s each on one H100."]}